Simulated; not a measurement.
{"molecule": "SeF4", "what": "The cross section and rate for the ionisation of selenium tetrafluoride by electrons, with its polarisability, in the gas", "formula": "F4Se", "about": "Each species is calculated as one molecule in vacuum, in its lowest form found. Molecules are chosen to fill series, and some have never been made.", "series": ["The ions of MF4, in the gas", "The ions of SeX4, in the gas", "The ions of SeFₙ, in the gas"], "method": {"structure": "The lowest form found of the neutral, a singlet, from starts that the learned potential OrbMol-v2 proposed. It was relaxed in ωB97X-D3(BJ), in PySCF.", "cross_section": "The binary-encounter-Bethe (BEB) model of Kim and Rudd (Phys. Rev. A 50, 3954), a formula with no fitted constant, on the binding and kinetic energies of Hartree–Fock orbitals from PySCF 2.15.1. Those are in def2-TZVP. The level with the largest share (95%) of the orbital that ωB97X-D3(BJ)'s ion lacks is moved to ωB97M-V's vertical ionisation energy, as is any that lies above that, and the others keep Hartree–Fock's energies, which are often too deep. The rates depend strongly on those levels, so they're rougher than the peak. It's the total over all the ions that a collision gives, but leaves out excitation followed by autoionisation. Orbitals of like energies are listed together. Atoms beyond Ne have that basis uncontracted, and SBKJC core potentials, after Huo and Kim (Chem. Phys. Lett. 319, 576). Ionisation from those cores is left out.", "on_G₀W₀'s_levels": "The same sum, on ωB97X-D3(BJ)'s orbitals in that basis, with their binding energies from PySCF's G₀W₀ (density-fitted, by analytic continuation), and with no level moved. Each estimates a band of the photoelectron spectrum, without spin–orbit coupling, though beyond about 20 eV a real band often breaks up into satellites. Levels that DFT puts deeper than 40 eV only keep DFT's energies, and are marked so. A level's make-up is Löwdin's, in the free atoms' orbitals.", "dipole_and_polarisability": "ωB97M-V without its VV10 term, in PySCF, with all electrons in x2c-TZVPPall and diffuse functions. The polarisability is the electronic part alone, from the dipole in small static fields."}, "checks_against_measurements": ["On 13 measured peak cross sections of main-group molecules (etchants, CO2 and halides of Si, Ga, Ge and Sn), BEB on Hartree–Fock's levels is off by a mean of 1.54 Å² (20.6%), and it misses the limits that were set beforehand (20% in values, 50% in their differences, and 85% of those with the right sign). Its mean signed error is -9.8%, and its largest is 3.71 Å². Its differences between related molecules are 38% off, and 10 of the 11 that are clearly not zero have the right sign. On those 13, BEB on G₀W₀'s levels is off by 22.7%, and misses the limits too. On 7 more (alcohols, oxides of nitrogen and C2H2), which are too few to judge, the two are off by 12.5% and 20.6%, or 16.1% and 19.5% with a rough value for SiMe4.", "The rates, and the cross sections away from the peak, aren't checked.", "On 240 measured photoelectron bands up to 20 eV, of 50 small closed-shell molecules with no metal (matched in order), G₀W₀ is off by a mean of 0.24 eV (1.6%) and at most 1.0 eV, which passes the limit of 3% that was set beforehand. On 58 measured first bands of closed shells, many with heavy atoms, G₀W₀ is off by a mean of 0.15 eV (1.3%) and at most 0.5 eV, which passes the limit of 3% that was set beforehand. Radicals' aren't checked.", "On 16 measured polarisabilities (of hydrides, halides, three metallocenes and OsO4), ωB97M-V is off by a mean of 0.31 Å³ (3.6%), which passes the limit of 6% that was set beforehand, as do its trends. It had no case like this one, so this counts as unchecked."], "vertical_ionisation_energy_eV": {"ωB97M-V": 13.06, "PBE0-D3(BJ)": 12.91, "r²SCAN-D4": 12.71, "B2GP-PLYP-D3(BJ)": 13.23, "CCSD(T)": 13.2}, "Hartree–Fock_orbitals_[binding_eV,kinetic_eV,electrons]": [[14.3, 63.6, 2, "moved to the ionisation energy"], [17.5, 87.7, 8], [19.2, 79.9, 4], [19.3, 88.0, 2], [20.4, 80.6, 2], [21.4, 66.1, 2], [21.9, 70.4, 4], [28.2, 51.8, 2], [43.1, 103.8, 4], [45.1, 104.2, 2], [46.3, 90.2, 2], [716.6, 1013.4, 8]], "BEB_cross_section_Å²": {"15 eV": 0.089, "20 eV": 0.526, "30 eV": 2.43, "50 eV": 4.79, "70 eV": 5.88, "100 eV": 6.45, "200 eV": 6.05, "500 eV": 4.05, "1000 eV": 2.59}, "its_peak": {"eV": 119, "Å²": 6.51}, "BEB_rate_coefficient_for_Maxwellian_electrons_m³_per_s": {"kT = 2 eV": {"value": 1.4e-17, "with_the_methods'_highest_and_lowest_ionisation_energies": [1.3e-17, 1.6e-17]}, "kT = 3 eV": {"value": 2.2e-16, "with_the_methods'_highest_and_lowest_ionisation_energies": [2.1e-16, 2.4e-16]}, "kT = 5 eV": {"value": 2.6e-15, "with_the_methods'_highest_and_lowest_ionisation_energies": [2.6e-15, 2.7e-15]}, "kT = 10 eV": {"value": 2.3e-14, "with_the_methods'_highest_and_lowest_ionisation_energies": [2.3e-14, 2.4e-14]}}, "on_G₀W₀'s_levels": {"G₀W₀_levels_[binding_eV,kinetic_eV,electrons,make-up]": [[13.2, 73.8, 2, "68% F 2p"], [15.0, 91.7, 4, "100% F 2p"], [15.4, 86.4, 4, "98% F 2p"], [16.8, 84.7, 6, "97% F 2p"], [17.6, 79.1, 2, "99% F 2p"], [19.0, 60.3, 2, "68% F 2p, 25% Se 4p"], [19.6, 70.1, 4, "76% F 2p"], [25.3, 55.3, 2, "44% Se 4s, 32% F 2p"], [36.9, 104.2, 4, "90% F 2s"], [38.6, 104.4, 2, "89% F 2s"], [39.9, 84.9, 2, "73% F 2s"], [674.7, 1012.9, 8, "100% F 1s", "DFT's"]], "BEB_cross_section_Å²": {"15 eV": 0.0735, "20 eV": 1.05, "30 eV": 3.44, "50 eV": 6.12, "70 eV": 7.27, "100 eV": 7.8, "200 eV": 7.15, "500 eV": 4.72, "1000 eV": 3.0}, "its_peak": {"eV": 112, "Å²": 7.83}, "BEB_rate_coefficient_for_Maxwellian_electrons_m³_per_s": {"kT = 2 eV": 2.2e-17, "kT = 3 eV": 3.6e-16, "kT = 5 eV": 4.1e-15, "kT = 10 eV": 3.2e-14}, "agreement": "Its first level, at 13.22 eV, is 1% above ωB97M-V's vertical ionisation energy. Its peak is 20% above that on Hartree–Fock's levels, and its rate at kT = 3 eV is 65% above theirs."}, "in_ωB97M-V": {"dipole_moment_D": 1.91, "mean_polarisability_Å³": 4.92}, "atoms_in_ωB97X-D3(BJ)_Å": "Se 0.000 0.000 0.000; F 0.009 1.404 -0.944; F -0.105 1.082 1.403; F 1.646 -0.138 0.364; F 0.375 -0.871 -1.500", "run_times": ["ωB97X-D3(BJ) relaxations of a neutral species, with its vibrations, and its single points in four functionals and with spin–orbit coupling, and its ions at that structure, its Hartree–Fock orbitals and its dipole in small fields, in PySCF (5 atoms): 335 s on 4 vCPUs (AMD EPYC).", "ωB97X-D3(BJ) single points of a neutral and its cation, with the neutral's Hartree–Fock orbitals and G0W0 levels, in PySCF (5 atoms): 42 s on 4 vCPUs (AMD EPYC)."]}